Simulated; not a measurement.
{"formula": "InN", "crystal": "InN", "space_group": "P6_3mc", "property": "how much a point defect lowers the lattice thermal conductivity", "of": {"defect": "As on In's site", "site": "2b (0.3333, 0.6667, -0.0022)", "charge": 2, "unpaired_electrons": 0, "guest's_distance_from_that_site_in_r²SCAN_Å": 0.01, "masses_amu": {"As": 74.9, "In": 114.8}, "1e20_per_cm3_as_percent_of_the_atoms": 0.16}, "series": ["Defects on In's site in InN, at a charge of +2, as scatterers of heat", "As on In's site in InN, at each charge, as a scatterer of heat", "As on In's site in different crystals, at a charge of +2, as a scatterer of heat"], "method": {"programs": "VASP 6.6.1 for the forces, phono3py 4.13 for three-phonon scattering and the Boltzmann equation, FourPhonon 1.3 for four-phonon scattering, and our own scripts for the sum over the three lowest branches, isotope scattering (by Tamura's formula), relaxations, force constants and T-matrix", "steps": ["The defect's spin and starting structure were taken from a separate search of ours in VASP, among several structures. By that search's energies in r²SCAN, set against HSE06's band edges, this is its stable charge for Fermi levels from 0 to 0.66 eV above the valence-band top, in a gap of 0.68 eV.", "It was relaxed in r²SCAN in supercells of 72 and 192 sites, and from r²SCAN's structure in HSE06 and in PBEsol in 72, each at that method's own lattice constants, in a uniform background charge. Since one k-point can distort a defect in the small supercell, r²SCAN relaxed it there with 3 symmetric ones, and the force that one alone then leaves was taken out of the other two methods' relaxations. Its distances and stretching constants are given for the large supercell in r²SCAN, and for the small one in the other two.", "In each of those, force constants were calculated for the guest and its first neighbours, and for any far-moved or spin-bearing atoms and their neighbours, by moves of ±0.02 Å, with symmetry used for equivalent atoms. In r²SCAN's small supercell that was done for the nearest 18 atoms, out to about the second neighbours, and every method takes the outer ones' part from there. HSE06 and PBEsol take the change from the small supercell to the large one from r²SCAN. Further out, to about 10 Å, the change in the force constants comes from the defect's strain and the pure crystal's third-order constants.", "Each phonon's rate of scattering is the T-matrix's, which holds to all orders for one defect in an endless crystal (after Mingo and others, 2010). It's averaged over the defect's orientations, multiplied by the concentration, and added to the phonon's other rates. A rate that is given for a frequency is a weighted mean over the phonons within about 12% of it, each scaled to it as the fourth power (or within about 20% and as the square, for the pure crystal's). So near a sharp resonance it can be far from the rate at that very frequency. Mass and bonds interfere, so their separate parts don't add up to the whole. A resonance here is a frequency at which one scattering channel's phase shift rises through an odd multiple of π/2, where that channel scatters as strongly as it can. It may be sharp or very broad, and is counted only if the shift goes on by at least 0.1π before it falls back. The shifts are found with the crystal's spectrum smoothed over about 0.2% of its highest frequency, so a resonance that needs a sharper feature of that spectrum, such as a flat band's edge, isn't counted. In 200 tests on coarser grids of frequencies and wavevectors, 96% gave the same result within 3%. In the others the lowest resonance moved by up to 60%, or was found on only one grid.", "The pure crystal was relaxed in each method, at 0 K and with no thermal expansion. HSE06's was relaxed in r²SCAN with the hybrid's change in the forces and stress added, as found in a supercell of 72 atoms.", "Its harmonic force constants come from moving each atom by ±0.02 Å, in r²SCAN in a supercell of 192 atoms. HSE06's and PBEsol's are those, plus the method's own difference from r²SCAN in 72 atoms. Each supercell has one k-point, away from Γ, and a cutoff of 420 eV. The dipoles' long-range part has VASP's Born charges in PBEsol, and the electronic permittivity in HSE06 from our DFT code. It's multiplied by 1.08 in HSE06 and 0.89 in PBEsol, as fitted to their distant force constants.", "Its third- and fourth-order constants were fitted to the forces in small, randomly shaken supercells, in r²SCAN and in PBEsol. HSE06 has no fit of its own. It takes r²SCAN's, with the third order multiplied by 1.02, the ratio of the two methods' cubic forces in one shaken supercell.", "The conductivity is the lattice's alone, with three-phonon, four-phonon and natural isotope scattering, and is a mean over directions unless one is named. Relaxation times were summed over a mesh of 10,625 wavevectors, except in the three lowest branches, which our own script summed over 6,000 distinct ones that crowd towards Γ. There the three- and four-phonon rates are interpolated, with the three-phonon ones near Γ calculated on meshes two and four times as fine. For longer waves than were calculated, both are taken to fall as the square of the frequency. What the full solution of the Boltzmann equation adds to the relaxation times' result was taken from a mesh of 2,025 wavevectors, and the tunnelling between branches was added."], "known_error": "This method missed our pass mark against measurements at 300 K. For 11 impurities that give few free carriers, r²SCAN's added thermal resistivity is typically off by a factor of 1.6, either way, where the mark was 1.5. The worst three are off by 2.5 to 3, and the conductivity itself typically by 22%. Of 21 pairs of their samples that differ clearly, 15 are in the right order. A twelfth impurity gave no result. It's much worse for dopants that give free carriers. For five in Si, 3C-SiC and GaN, the measured added resistivity is typically four times r²SCAN's, and can be far more, probably because the carriers' own scattering is left out. So these values aren't those of a crystal with that many free carriers. The change in the force constants is cut off beyond the nearest atoms, in every method alike. Against r²SCAN's own forces for a frozen sound wave, on ten dopants, that put the bonds' part of the scattering off by about 10% in the middle of the acoustic band, and by a typical factor of 1.5 (2.7 at worst) at the lowest frequencies tested, either way. Against published calculations of 12 defects, r²SCAN's added resistivity is within 40% for nine. For three shallow dopants it's about two to four times smaller than theirs, which we haven't explained."}, "results": {"r²SCAN": {"mean_conductivity_at_300_K_without_free_carriers_W_per_m_K": {"pure": 114, "1e17 per cm³": 114, "1e18 per cm³": 112, "1e19 per cm³": 97.4, "1e20 per cm³": 59.5, "1e21 per cm³": 24.2}, "defects_per_cm3_that_lower_it_by": {"a tenth": 6.2e+18, "half": 1.2e+20}, "with_1e20_defects_per_cm3": {"fall_at_300_K_percent": 48, "added_thermal_resistivity_at_300_K_m_K_per_kW": 8.0, "conductivity_at_300_K_with_part_of_the_scattering_W_per_m_K": {"the change of mass alone": 87.4, "the change of the bonds alone": 64.9}, "other_conductivities_W_per_m_K": {"across c, at 300 K": {"pure": 111, "with_defects": 58.5}, "along c, at 300 K": {"pure": 120, "with_defects": 61.7}, "at 200 K": {"pure": 196, "with_defects": 86.7}, "at 400 K": {"pure": 78.2, "with_defects": 45.8}, "at 600 K": {"pure": 46.4, "with_defects": 31.6}, "with boundaries that limit free paths to 20 nm, at 300 K": {"pure": 12.7, "with_defects": 9.48}, "with boundaries that limit free paths to 100 nm, at 300 K": {"pure": 35.3, "with_defects": 20.4}, "with boundaries that limit free paths to 1000 nm, at 300 K": {"pure": 80.0, "with_defects": 39.0}}, "below_which_half_of_the_heat_is_carried_by_relaxation_times_at_300_K": {"frequency_THz": {"pure": 2.7}, "free_path_nm": {"pure": 260}}, "mean_scattering_rates_of_phonons_at_300_K_per_ns": {"0.5 THz": {"by_the_defects": 0.011, "by_their_mass_alone": 0.0024, "by_their_bonds_alone": 0.0088, "in_the_pure_crystal": 1.4}, "1 THz": {"by_the_defects": 0.19, "by_their_mass_alone": 0.038, "by_their_bonds_alone": 0.15, "in_the_pure_crystal": 3.0}, "1.5 THz": {"by_the_defects": 1.1, "by_their_mass_alone": 0.2, "by_their_bonds_alone": 0.91, "in_the_pure_crystal": 5.3}, "2 THz": {"by_the_defects": 4.4, "by_their_mass_alone": 0.68, "by_their_bonds_alone": 3.9, "in_the_pure_crystal": 11}, "3 THz": {"by_the_defects": 41, "by_their_mass_alone": 7.6, "by_their_bonds_alone": 38, "in_the_pure_crystal": 38}, "4 THz": {"by_the_defects": 66, "by_their_mass_alone": 17, "by_their_bonds_alone": 51, "in_the_pure_crystal": 25}}}, "lowest_resonance": "none up to 5.7 THz, below which over 90% of the pure crystal's heat is carried", "the_guest's_neighbours": [{"to": "4 N", "distance_Å": 1.86, "stretching_constant_eV_per_Å2": 10.1}], "In's_neighbours_in_the_pure_crystal": [{"to": "3 N", "distance_Å": 2.16, "stretching_constant_eV_per_Å2": 7.0}, {"to": "1 N", "distance_Å": 2.17, "stretching_constant_eV_per_Å2": 6.5}], "principal_stiffnesses_against_moving_that_atom_alone_eV_per_Å2": {"As": [26.5, 26.7, 26.7], "In in the pure crystal": [13.9, 14.7, 14.7]}}, "HSE06": {"mean_conductivity_at_300_K_without_free_carriers_W_per_m_K": {"pure": 128, "1e17 per cm³": 127, "1e18 per cm³": 125, "1e19 per cm³": 108, "1e20 per cm³": 65.5, "1e21 per cm³": 27.6}, "defects_per_cm3_that_lower_it_by": {"a tenth": 5.4e+18, "half": 1.1e+20}, "with_1e20_defects_per_cm3": {"fall_at_300_K_percent": 49, "added_thermal_resistivity_at_300_K_m_K_per_kW": 7.4, "conductivity_at_300_K_with_part_of_the_scattering_W_per_m_K": {"the change of mass alone": 96.1, "the change of the bonds alone": 71.1}, "other_conductivities_W_per_m_K": {"across c, at 300 K": {"pure": 126, "with_defects": 64.7}, "along c, at 300 K": {"pure": 132, "with_defects": 67.0}, "at 200 K": {"pure": 221, "with_defects": 96.4}, "at 400 K": {"pure": 87.6, "with_defects": 50.3}, "at 600 K": {"pure": 52.0, "with_defects": 34.7}, "with boundaries that limit free paths to 20 nm, at 300 K": {"pure": 13.3, "with_defects": 9.8}, "with boundaries that limit free paths to 100 nm, at 300 K": {"pure": 37.6, "with_defects": 21.1}, "with boundaries that limit free paths to 1000 nm, at 300 K": {"pure": 87.7, "with_defects": 41.1}}, "below_which_half_of_the_heat_is_carried_by_relaxation_times_at_300_K": {"frequency_THz": {"pure": 2.8}, "free_path_nm": {"pure": 280}}, "mean_scattering_rates_of_phonons_at_300_K_per_ns": {"0.5 THz": {"by_the_defects": 0.0087, "by_their_mass_alone": 0.0021, "by_their_bonds_alone": 0.0066, "in_the_pure_crystal": 1.1}, "1 THz": {"by_the_defects": 0.15, "by_their_mass_alone": 0.034, "by_their_bonds_alone": 0.12, "in_the_pure_crystal": 2.6}, "1.5 THz": {"by_the_defects": 0.87, "by_their_mass_alone": 0.18, "by_their_bonds_alone": 0.71, "in_the_pure_crystal": 4.8}, "2 THz": {"by_the_defects": 3.5, "by_their_mass_alone": 0.59, "by_their_bonds_alone": 3.0, "in_the_pure_crystal": 9.6}, "3 THz": {"by_the_defects": 41, "by_their_mass_alone": 6.8, "by_their_bonds_alone": 38, "in_the_pure_crystal": 38}, "4 THz": {"by_the_defects": 66, "by_their_mass_alone": 16, "by_their_bonds_alone": 54, "in_the_pure_crystal": 25}}}, "lowest_resonance": "none up to 5.9 THz, below which over 90% of the pure crystal's heat is carried", "the_guest's_neighbours": [{"to": "1 N", "distance_Å": 1.85, "stretching_constant_eV_per_Å2": 10.9}, {"to": "3 N", "distance_Å": 1.86, "stretching_constant_eV_per_Å2": 10.2}], "In's_neighbours_in_the_pure_crystal": [{"to": "4 N", "distance_Å": 2.16, "stretching_constant_eV_per_Å2": 6.9}], "principal_stiffnesses_against_moving_that_atom_alone_eV_per_Å2": {"As": [28.1, 28.5, 28.5], "In in the pure crystal": [14.2, 15.1, 15.1]}}, "PBEsol": {"mean_conductivity_at_300_K_without_free_carriers_W_per_m_K": {"pure": 109, "1e17 per cm³": 108, "1e18 per cm³": 107, "1e19 per cm³": 93.6, "1e20 per cm³": 58.0, "1e21 per cm³": 23.7}, "defects_per_cm3_that_lower_it_by": {"a tenth": 6.5e+18, "half": 1.2e+20}, "with_1e20_defects_per_cm3": {"fall_at_300_K_percent": 47, "added_thermal_resistivity_at_300_K_m_K_per_kW": 8.0, "conductivity_at_300_K_with_part_of_the_scattering_W_per_m_K": {"the change of mass alone": 84.3, "the change of the bonds alone": 63.2}, "other_conductivities_W_per_m_K": {"across c, at 300 K": {"pure": 106, "with_defects": 57.0}, "along c, at 300 K": {"pure": 115, "with_defects": 60.0}, "at 200 K": {"pure": 188, "with_defects": 85.1}, "at 400 K": {"pure": 74.4, "with_defects": 44.4}, "at 600 K": {"pure": 43.9, "with_defects": 30.4}, "with boundaries that limit free paths to 20 nm, at 300 K": {"pure": 12.3, "with_defects": 9.23}, "with boundaries that limit free paths to 100 nm, at 300 K": {"pure": 33.9, "with_defects": 20.0}, "with boundaries that limit free paths to 1000 nm, at 300 K": {"pure": 76.4, "with_defects": 38.1}}, "below_which_half_of_the_heat_is_carried_by_relaxation_times_at_300_K": {"frequency_THz": {"pure": 2.6}, "free_path_nm": {"pure": 280}}, "mean_scattering_rates_of_phonons_at_300_K_per_ns": {"0.5 THz": {"by_the_defects": 0.012, "by_their_mass_alone": 0.0026, "by_their_bonds_alone": 0.0092, "in_the_pure_crystal": 1.4}, "1 THz": {"by_the_defects": 0.2, "by_their_mass_alone": 0.041, "by_their_bonds_alone": 0.16, "in_the_pure_crystal": 3.1}, "1.5 THz": {"by_the_defects": 1.1, "by_their_mass_alone": 0.21, "by_their_bonds_alone": 0.95, "in_the_pure_crystal": 5.5}, "2 THz": {"by_the_defects": 4.8, "by_their_mass_alone": 0.74, "by_their_bonds_alone": 4.3, "in_the_pure_crystal": 11}, "3 THz": {"by_the_defects": 40, "by_their_mass_alone": 7.8, "by_their_bonds_alone": 37, "in_the_pure_crystal": 37}, "4 THz": {"by_the_defects": 63, "by_their_mass_alone": 17, "by_their_bonds_alone": 46, "in_the_pure_crystal": 23}}}, "lowest_resonance": "none up to 5.5 THz, below which over 90% of the pure crystal's heat is carried", "the_guest's_neighbours": [{"to": "1 N", "distance_Å": 1.87, "stretching_constant_eV_per_Å2": 9.9}, {"to": "3 N", "distance_Å": 1.87, "stretching_constant_eV_per_Å2": 9.2}], "In's_neighbours_in_the_pure_crystal": [{"to": "4 N", "distance_Å": 2.16, "stretching_constant_eV_per_Å2": 6.8}], "principal_stiffnesses_against_moving_that_atom_alone_eV_per_Å2": {"As": [25.1, 25.5, 25.5], "In in the pure crystal": [13.5, 14.2, 14.2]}}}, "agreement": "At 300 K, 1e20 of these defects per cm³ lower the mean conductivity by 48% in r²SCAN, 49% in HSE06 and 47% in PBEsol. So the methods agree closely on the added resistivity, whose largest value is 1.08 times the smallest. Beside that of the In that it replaces, the guest's mean stiffness is 84% higher in r²SCAN, 92% higher in HSE06 and 81% higher in PBEsol. In every method the change of the bonds alone scatters more than that of mass. None of them has a resonance in the range that was searched.", "structure": {"host": {"cell_in_Å": {"r²SCAN": {"a": 3.552, "c": 5.729}, "HSE06": {"a": 3.541, "c": 5.712}, "PBEsol": {"a": 3.538, "c": 5.716}}, "sites_in_r²SCAN": [["In", "2b", 0.3333, 0.6667, -0.0022], ["N", "2b", 0.3333, 0.6667, 0.3772]], "starting_structure": "a measured one from the Crystallography Open Database"}, "the_guest's_place_in_r²SCAN_as_fractions_of_the_cell": [0.334, 0.667, 0.0], "nearby_atoms_in_r²SCAN_in_Å_from_the_guest_with_x_along_a_and_y_in_the_plane_of_a_and_b": [["As", 0.0, 0.0, 0.0], ["N", 0.0, 0.0, 1.86], ["N", 1.52, -0.88, -0.61], ["N", 0.0, 1.76, -0.61], ["N", -1.52, -0.88, -0.61], ["In", 1.79, -1.04, 2.82], ["In", 0.0, 2.07, 2.82], ["In", -1.79, -1.03, 2.82], ["In", 1.74, -1.01, -2.89], ["In", 0.0, 2.01, -2.89], ["In", -1.74, -1.01, -2.89], ["In", -1.8, 3.05, 0.0], ["In", 1.74, -3.08, 0.0], ["In", 3.54, 0.04, 0.0], ["In", 1.8, 3.05, 0.0], ["In", -3.54, 0.04, 0.0], ["In", -1.74, -3.08, 0.0], ["N", 0.0, 0.0, -3.6]]}, "notes": {"on all the methods": ["These values are for this defect alone, spread at random, with no clusters or precipitates. The higher concentrations may be far more than the crystal can dissolve.", "A charged defect comes with free carriers or with other defects that balance its charge, and their own scattering is left out, as is any heat that carriers conduct. For a shallow dopant, the free carriers can scatter more than the dopant does.", "The charge's pull on the ions is included only within the supercell. In 16 tests in r²SCAN, carrying it on to 11 Å by Coulomb's law typically raised the added resistivity by about 10% (from −4 to +21%), so it's probably a little low here, unless other charges screen that pull. The rates at the lowest frequencies typically rose by half, and at most nearly threefold, while some others fell. In 56 more tests it moved the lowest resonance by over 10% in about a tenth, and at most by a factor of two.", "Spin–orbit coupling is left out.", "In r²SCAN, the added resistivity at 1e20 per cm³ changes by 1.9% without the finest mesh of wavevectors, by relaxation times, and by 6.9% if the second neighbours' own force constants come from the strain alone.", "The pure crystal's band gap closes, or nearly so, at Γ in PBEsol. The supercells' k-points avoid Γ, and have a gap.", "The pure crystal's own force constants and scattering rates were calculated once beforehand, in 780 core-hours, which the runs below leave out.", "VASP prints its BRMIX warning once in a charged cell's first, rough run, since that starts from neutral atoms' density. That one is harmless."]}, "run_times": ["r²SCAN relaxation in VASP, 4 runs (72 to 192 atoms): 624 to 4,530 s each on 32 vCPUs (AMD EPYC).", "r²SCAN relaxation in VASP (72 atoms): 152 s on 16 vCPUs (AMD EPYC).", "r²SCAN force constants in VASP, 3 runs (72 atoms): 1,137 to 2,271 s each on 16 vCPUs (AMD EPYC, Intel Xeon).", "the change in the force constants, and the supercell's stability, 4 runs: 1 to 2 s each on 4 vCPUs (Intel Xeon).", "r²SCAN force constants in VASP, 3 runs (192 atoms): 3,406 to 8,365 s each on 32 vCPUs (AMD EPYC, Intel Xeon).", "the T-matrix, and the Boltzmann equation in phono3py, 3 runs: 212 to 234 s each on 16 vCPUs (AMD EPYC, Intel Xeon).", "the scattering's phase shifts, for any resonances, 3 runs: 44 to 79 s each on 16 vCPUs (AMD EPYC, Intel Xeon).", "HSE06 relaxation in VASP (72 atoms): 787 s on 32 vCPUs (AMD EPYC).", "HSE06 force constants in VASP, 3 runs (72 atoms): 2,055 to 2,668 s each on 32 vCPUs (AMD EPYC, Intel Xeon).", "PBEsol relaxation in VASP (72 atoms): 178 s on 16 vCPUs (AMD EPYC).", "PBEsol force constants in VASP (72 atoms): 860 s on 16 vCPUs (AMD EPYC)."]}